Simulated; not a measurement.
{"formula": "C6H4S4", "space_group": "P2_1/c", "property": "Bader charges", "method": {"name": "r²SCAN+rVV10, with Bader's analysis of the density", "program": "our DFT code", "known_error": "In our tests on over 100 crystals, our DFT code's and VASP's mean charges of an element differed by 0.01 e in the median, and by about 0.3 e at most, in perchlorates, where our DFT code's match a calculation with all the electrons."}, "notes": ["Sites are numbered by element in the order of the structure's list, and are given only where an element's atoms differ by 0.05 e or more.", "A Bader charge is not an oxidation state: in a salt it's usually smaller, and in an alloy it also counts how the atoms share the space.", "Our own script averages the atoms' charges, and gives any maximum of the density on a bond between two like atoms of a non-metal or metalloid to those atoms."], "caution": "The crystal's structure or ground state is in some doubt; see the notes after the results.", "structure": {"cell": {"a": 13.692, "b": 3.867, "c": 17.972, "beta": 127.54}, "sites": [["C", "4e", 0.0015, 0.0752, 0.4667], ["C", "4e", 0.0553, 0.668, 0.6872], ["C", "4e", 0.0675, 0.1441, 0.8739], ["C", "4e", 0.4211, 0.1683, 0.3053], ["C", "4e", 0.456, 0.6455, 0.1402], ["C", "4e", 0.4962, 0.4244, 0.4644], ["H", "4e", 0.1104, 0.5762, 0.759], ["H", "4e", 0.1256, 0.0338, 0.8582], ["H", "4e", 0.359, 0.0782, 0.2335], ["H", "4e", 0.4045, 0.5368, 0.1622], ["S", "4e", 0.1324, 0.6532, 0.1475], ["S", "4e", 0.1388, 0.2085, 0.4876], ["S", "4e", 0.3552, 0.1567, 0.8544], ["S", "4e", 0.3734, 0.7079, 0.5253]], "relaxed_in": "r²SCAN+rVV10", "starting_structure": "a measured one from the Crystallography Open Database"}, "values": {"mean_charges_e": {"C": -0.22, "H": 0.11, "S": 0.22}, "charges_of_unlike_sites_e": {"C1": -0.29, "C2": -0.19, "C3": -0.19, "C4": -0.19, "C5": -0.19, "C6": -0.29}, "mean_basin_volumes_Å3": {"C": 11.3, "H": 6.5, "S": 23.7}}, "ground_state": {"method": "r²SCAN+rVV10", "program": "our DFT code", "energy_above_hull_meV_per_atom": 290, "magnetic_order": "none"}, "notes_on_the_results": {"notes": ["The remaining notes are on the crystal's structure and ground state.", "In our tests on crystals of molecules, so narrow a gap in r²SCAN+rVV10 was typically 25 to 40% narrower than HSE06's, which may itself be too narrow."]}, "run_times": {"this_property": ["Our DFT code, r²SCAN+rVV10 single point with Bader charges (56 atoms, 60 k-points): 23 s on 16 vCPUs (AMD EPYC)."]}}